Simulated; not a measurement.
{"series": "dissociative adsorption, as the cover of the other sites changes (reaction: Ge₂H₆(g) → Ge₂H₅* + H*; crystal: Si; face: (001)-2×1 with rebonded SB steps; at the two atoms of the upper terrace's last dimer (bare Si and bare Si))", "what_changes": "the cover of the other sites", "about": "These values are gathered from the members' own records, and the series may have further members that aren't given here. A pair of members is compared in the methods that have both. The methods disagree on it if two put it in opposite orders, each by more than any stated margin, and it's otherwise too close to tell if one is within that margin. Signs are counted likewise. A percentage is null where the mean size is within the margin. Agreement between methods doesn't show that they're right.", "quantities": [{"quantity": "the barrier from the lowest earlier minimum on the surface to the saddle, in eV", "methods_and_checks": [{"for": ["H"], "about": "Plane-wave PAW DFT on slabs in the DFT code, with no zero-point terms. A learned potential proposed the structures, r²SCAN+rVV10 converged them, and any other method is a single point on those. This sort of step missed our check against measurements. Against 3 measured activation energies of hydrides' and HCl's sticking on Si(001) and Ge(001), with zero-point terms added and the lowest of our mechanisms for each, r²SCAN+rVV10 was off by 0.33 eV on average (98% of their mean size), and too low in each. On the same structures the error was 0.26 eV (77%) in HSE06-D3(BJ), 0.21 eV (62%) in rev-vdW-DF2, 0.19 eV (57%) in RPBE. An apparent activation energy of sticking is only a rough measure of the saddle's energy from the gas. RPBE has no dispersion term, so can put a state that dispersion binds, as it does a large adsorbed molecule, far too high. The methods' agreement is therefore also counted without it. A value “on a cluster” is a hybrid's on the slab, corrected to the named method on a cluster that is cut from it, and so isn't independent of that hybrid's."}, {"for": ["none"], "about": "Plane-wave PAW DFT on slabs in the DFT code, with no zero-point terms. A learned potential proposed the structures, r²SCAN+rVV10 converged them, and any other method is a single point on those. This sort of step missed our check against measurements. Against 3 measured activation energies of hydrides' and HCl's sticking on Si(001) and Ge(001), with zero-point terms added and the lowest of our mechanisms for each, r²SCAN+rVV10 was off by 0.33 eV on average (98% of their mean size), and too low in each. On the same structures the error was 0.26 eV (77%) in HSE06-D3(BJ), 0.21 eV (62%) in rev-vdW-DF2, 0.19 eV (57%) in RPBE. An apparent activation energy of sticking is only a rough measure of the saddle's energy from the gas. RPBE has no dispersion term, so can put a state that dispersion binds, as it does a large adsorbed molecule, far too high. The methods' agreement is therefore also counted without it."}], "members": [{"member": "H", "r²SCAN+rVV10": 0.16, "HSE06-D3(BJ)": 0.15, "rev-vdW-DF2": 0.18, "RPBE": 0.15, "ωB97M-V on a cluster": 0.25}, {"member": "none", "note": "Its own record lists a doubt.", "r²SCAN+rVV10": 0.47, "HSE06-D3(BJ)": 0.5, "rev-vdW-DF2": 0.47, "RPBE": 0.16}], "agreement": {"margin": 0.03, "all methods but RPBE and ωB97M-V on a cluster": {"on_each_member's_sign": {"agree": 2, "disagree": 0}, "on_each_pair's_order": {"agree": 1, "disagree": 0}}, "all methods": {"on_each_member's_sign": {"agree": 2, "disagree": 0}, "on_each_pair's_order": {"agree": 0, "disagree": 0, "too_close_to_tell": 1}}, "HSE06-D3(BJ) against r²SCAN+rVV10": {"on_each_member's_sign": {"agree": 2, "disagree": 0}, "on_each_pair's_order": {"agree": 1, "disagree": 0}, "mean_difference": 0.01, "mean_absolute_difference_as_percent_of_the_mean_size": 6.3, "mean_absolute_difference_in_changes_between_members_as_percent_of_their_mean_size": 12.9}, "rev-vdW-DF2 against r²SCAN+rVV10": {"on_each_member's_sign": {"agree": 2, "disagree": 0}, "on_each_pair's_order": {"agree": 1, "disagree": 0}, "mean_difference": 0.01, "mean_absolute_difference_as_percent_of_the_mean_size": 3.2, "mean_absolute_difference_in_changes_between_members_as_percent_of_their_mean_size": 6.5}, "RPBE against r²SCAN+rVV10": {"on_each_member's_sign": {"agree": 2, "disagree": 0}, "on_each_pair's_order": {"agree": 0, "disagree": 0, "too_close_to_tell": 1}, "mean_difference": -0.16, "mean_absolute_difference_as_percent_of_the_mean_size": 50.8, "mean_absolute_difference_in_changes_between_members_as_percent_of_their_mean_size": 96.8}}}, {"quantity": "the largest rise on the whole way from the reactants to the products, any desorption included, in eV", "methods_and_checks": [{"for": ["H"], "about": "Plane-wave PAW DFT on slabs in the DFT code, with no zero-point terms. A learned potential proposed the structures, r²SCAN+rVV10 converged them, and any other method is a single point on those. This sort of step missed our check against measurements. Against 3 measured activation energies of hydrides' and HCl's sticking on Si(001) and Ge(001), with zero-point terms added and the lowest of our mechanisms for each, r²SCAN+rVV10 was off by 0.33 eV on average (98% of their mean size), and too low in each. On the same structures the error was 0.26 eV (77%) in HSE06-D3(BJ), 0.21 eV (62%) in rev-vdW-DF2, 0.19 eV (57%) in RPBE. An apparent activation energy of sticking is only a rough measure of the saddle's energy from the gas. RPBE has no dispersion term, so can put a state that dispersion binds, as it does a large adsorbed molecule, far too high. The methods' agreement is therefore also counted without it. A value “on a cluster” is a hybrid's on the slab, corrected to the named method on a cluster that is cut from it, and so isn't independent of that hybrid's."}, {"for": ["none"], "about": "Plane-wave PAW DFT on slabs in the DFT code, with no zero-point terms. A learned potential proposed the structures, r²SCAN+rVV10 converged them, and any other method is a single point on those. This sort of step missed our check against measurements. Against 3 measured activation energies of hydrides' and HCl's sticking on Si(001) and Ge(001), with zero-point terms added and the lowest of our mechanisms for each, r²SCAN+rVV10 was off by 0.33 eV on average (98% of their mean size), and too low in each. On the same structures the error was 0.26 eV (77%) in HSE06-D3(BJ), 0.21 eV (62%) in rev-vdW-DF2, 0.19 eV (57%) in RPBE. An apparent activation energy of sticking is only a rough measure of the saddle's energy from the gas. RPBE has no dispersion term, so can put a state that dispersion binds, as it does a large adsorbed molecule, far too high. The methods' agreement is therefore also counted without it."}], "members": [{"member": "H", "r²SCAN+rVV10": 0.16, "HSE06-D3(BJ)": 0.15, "rev-vdW-DF2": 0.18, "RPBE": 0.24, "ωB97M-V on a cluster": 0.25}, {"member": "none", "note": "Its own record lists a doubt.", "r²SCAN+rVV10": 0.47, "HSE06-D3(BJ)": 0.5, "rev-vdW-DF2": 0.47, "RPBE": 0.21}], "agreement": {"margin": 0.03, "all methods but RPBE and ωB97M-V on a cluster": {"on_each_member's_sign": {"agree": 2, "disagree": 0}, "on_each_pair's_order": {"agree": 1, "disagree": 0}}, "all methods": {"on_each_member's_sign": {"agree": 2, "disagree": 0}, "on_each_pair's_order": {"agree": 0, "disagree": 0, "too_close_to_tell": 1}}, "HSE06-D3(BJ) against r²SCAN+rVV10": {"on_each_member's_sign": {"agree": 2, "disagree": 0}, "on_each_pair's_order": {"agree": 1, "disagree": 0}, "mean_difference": 0.01, "mean_absolute_difference_as_percent_of_the_mean_size": 6.3, "mean_absolute_difference_in_changes_between_members_as_percent_of_their_mean_size": 12.9}, "rev-vdW-DF2 against r²SCAN+rVV10": {"on_each_member's_sign": {"agree": 2, "disagree": 0}, "on_each_pair's_order": {"agree": 1, "disagree": 0}, "mean_difference": 0.01, "mean_absolute_difference_as_percent_of_the_mean_size": 3.2, "mean_absolute_difference_in_changes_between_members_as_percent_of_their_mean_size": 6.5}, "RPBE against r²SCAN+rVV10": {"on_each_member's_sign": {"agree": 2, "disagree": 0}, "on_each_pair's_order": {"agree": 0, "disagree": 0, "too_close_to_tell": 1}, "mean_difference": -0.09, "mean_absolute_difference_as_percent_of_the_mean_size": 54.0, "mean_absolute_difference_in_changes_between_members_as_percent_of_their_mean_size": 109.7}}}, {"quantity": "the saddle's energy from the gas, in eV", "methods_and_checks": [{"for": ["H"], "about": "Plane-wave PAW DFT on slabs in the DFT code, with no zero-point terms. A learned potential proposed the structures, r²SCAN+rVV10 converged them, and any other method is a single point on those. This sort of step missed our check against measurements. Against 3 measured activation energies of hydrides' and HCl's sticking on Si(001) and Ge(001), with zero-point terms added and the lowest of our mechanisms for each, r²SCAN+rVV10 was off by 0.33 eV on average (98% of their mean size), and too low in each. On the same structures the error was 0.26 eV (77%) in HSE06-D3(BJ), 0.21 eV (62%) in rev-vdW-DF2, 0.19 eV (57%) in RPBE. An apparent activation energy of sticking is only a rough measure of the saddle's energy from the gas. RPBE has no dispersion term, so can put a state that dispersion binds, as it does a large adsorbed molecule, far too high. The methods' agreement is therefore also counted without it. A value “on a cluster” is a hybrid's on the slab, corrected to the named method on a cluster that is cut from it, and so isn't independent of that hybrid's."}, {"for": ["none"], "about": "Plane-wave PAW DFT on slabs in the DFT code, with no zero-point terms. A learned potential proposed the structures, r²SCAN+rVV10 converged them, and any other method is a single point on those. This sort of step missed our check against measurements. Against 3 measured activation energies of hydrides' and HCl's sticking on Si(001) and Ge(001), with zero-point terms added and the lowest of our mechanisms for each, r²SCAN+rVV10 was off by 0.33 eV on average (98% of their mean size), and too low in each. On the same structures the error was 0.26 eV (77%) in HSE06-D3(BJ), 0.21 eV (62%) in rev-vdW-DF2, 0.19 eV (57%) in RPBE. An apparent activation energy of sticking is only a rough measure of the saddle's energy from the gas. RPBE has no dispersion term, so can put a state that dispersion binds, as it does a large adsorbed molecule, far too high. The methods' agreement is therefore also counted without it."}], "members": [{"member": "H", "r²SCAN+rVV10": -0.22, "HSE06-D3(BJ)": -0.38, "rev-vdW-DF2": -0.22, "RPBE": 0.24, "ωB97M-V on a cluster": -0.24}, {"member": "none", "note": "Its own record lists a doubt.", "r²SCAN+rVV10": -0.27, "HSE06-D3(BJ)": -0.46, "rev-vdW-DF2": -0.24, "RPBE": 0.21}], "agreement": {"margin": 0.03, "all methods but RPBE and ωB97M-V on a cluster": {"on_each_member's_sign": {"agree": 2, "disagree": 0}, "on_each_pair's_order": {"agree": 0, "disagree": 0, "too_close_to_tell": 1}}, "all methods": {"on_each_member's_sign": {"agree": 0, "disagree": 2}, "on_each_pair's_order": {"agree": 0, "disagree": 0, "too_close_to_tell": 1}}, "HSE06-D3(BJ) against r²SCAN+rVV10": {"on_each_member's_sign": {"agree": 2, "disagree": 0}, "on_each_pair's_order": {"agree": 1, "disagree": 0}, "mean_difference": -0.175, "mean_absolute_difference_as_percent_of_the_mean_size": 71.4, "mean_absolute_difference_in_changes_between_members_as_percent_of_their_mean_size": 60.0}, "rev-vdW-DF2 against r²SCAN+rVV10": {"on_each_member's_sign": {"agree": 2, "disagree": 0}, "on_each_pair's_order": {"agree": 0, "disagree": 0, "too_close_to_tell": 1}, "mean_difference": 0.015, "mean_absolute_difference_as_percent_of_the_mean_size": 6.1, "mean_absolute_difference_in_changes_between_members_as_percent_of_their_mean_size": 60.0}, "RPBE against r²SCAN+rVV10": {"on_each_member's_sign": {"agree": 0, "disagree": 2}, "on_each_pair's_order": {"agree": 0, "disagree": 0, "too_close_to_tell": 1}, "mean_difference": 0.47, "mean_absolute_difference_as_percent_of_the_mean_size": 191.8, "mean_absolute_difference_in_changes_between_members_as_percent_of_their_mean_size": 40.0}}}, {"quantity": "the adsorption energy, in eV", "methods_and_checks": [{"for": ["H"], "about": "Plane-wave PAW DFT on slabs in the DFT code, with no zero-point terms. A learned potential proposed the structures, r²SCAN+rVV10 converged them, and any other method is a single point on those. This sort of step missed our check against measurements. Against 3 measured activation energies of hydrides' and HCl's sticking on Si(001) and Ge(001), with zero-point terms added and the lowest of our mechanisms for each, r²SCAN+rVV10 was off by 0.33 eV on average (98% of their mean size), and too low in each. On the same structures the error was 0.26 eV (77%) in HSE06-D3(BJ), 0.21 eV (62%) in rev-vdW-DF2, 0.19 eV (57%) in RPBE. An apparent activation energy of sticking is only a rough measure of the saddle's energy from the gas. RPBE has no dispersion term, so can put a state that dispersion binds, as it does a large adsorbed molecule, far too high. The methods' agreement is therefore also counted without it. A value “on a cluster” is a hybrid's on the slab, corrected to the named method on a cluster that is cut from it, and so isn't independent of that hybrid's."}, {"for": ["none"], "about": "Plane-wave PAW DFT on slabs in the DFT code, with no zero-point terms. A learned potential proposed the structures, r²SCAN+rVV10 converged them, and any other method is a single point on those. This sort of step missed our check against measurements. Against 3 measured activation energies of hydrides' and HCl's sticking on Si(001) and Ge(001), with zero-point terms added and the lowest of our mechanisms for each, r²SCAN+rVV10 was off by 0.33 eV on average (98% of their mean size), and too low in each. On the same structures the error was 0.26 eV (77%) in HSE06-D3(BJ), 0.21 eV (62%) in rev-vdW-DF2, 0.19 eV (57%) in RPBE. An apparent activation energy of sticking is only a rough measure of the saddle's energy from the gas. RPBE has no dispersion term, so can put a state that dispersion binds, as it does a large adsorbed molecule, far too high. The methods' agreement is therefore also counted without it."}], "members": [{"member": "H", "r²SCAN+rVV10": -0.38, "HSE06-D3(BJ)": -0.54, "rev-vdW-DF2": -0.39, "RPBE": 0.09, "ωB97M-V on a cluster": -0.49}, {"member": "none", "note": "Its own record lists a doubt.", "r²SCAN+rVV10": -0.74, "HSE06-D3(BJ)": -0.97, "rev-vdW-DF2": -0.71, "RPBE": 0.05}], "agreement": {"margin": 0.03, "all methods but RPBE and ωB97M-V on a cluster": {"on_each_member's_sign": {"agree": 2, "disagree": 0}, "on_each_pair's_order": {"agree": 1, "disagree": 0}}, "all methods": {"on_each_member's_sign": {"agree": 0, "disagree": 2}, "on_each_pair's_order": {"agree": 1, "disagree": 0}}, "HSE06-D3(BJ) against r²SCAN+rVV10": {"on_each_member's_sign": {"agree": 2, "disagree": 0}, "on_each_pair's_order": {"agree": 1, "disagree": 0}, "mean_difference": -0.195, "mean_absolute_difference_as_percent_of_the_mean_size": 34.8, "mean_absolute_difference_in_changes_between_members_as_percent_of_their_mean_size": 19.4}, "rev-vdW-DF2 against r²SCAN+rVV10": {"on_each_member's_sign": {"agree": 2, "disagree": 0}, "on_each_pair's_order": {"agree": 1, "disagree": 0}, "mean_difference": 0.01, "mean_absolute_difference_as_percent_of_the_mean_size": 3.6, "mean_absolute_difference_in_changes_between_members_as_percent_of_their_mean_size": 11.1}, "RPBE against r²SCAN+rVV10": {"on_each_member's_sign": {"agree": 0, "disagree": 2}, "on_each_pair's_order": {"agree": 1, "disagree": 0}, "mean_difference": 0.63, "mean_absolute_difference_as_percent_of_the_mean_size": 112.5, "mean_absolute_difference_in_changes_between_members_as_percent_of_their_mean_size": 88.9}}}, {"quantity": "the reaction energy, in eV", "methods_and_checks": [{"for": ["H"], "about": "Plane-wave PAW DFT on slabs in the DFT code, with no zero-point terms. A learned potential proposed the structures, r²SCAN+rVV10 converged them, and any other method is a single point on those. This sort of step missed our check against measurements. Against 3 measured activation energies of hydrides' and HCl's sticking on Si(001) and Ge(001), with zero-point terms added and the lowest of our mechanisms for each, r²SCAN+rVV10 was off by 0.33 eV on average (98% of their mean size), and too low in each. On the same structures the error was 0.26 eV (77%) in HSE06-D3(BJ), 0.21 eV (62%) in rev-vdW-DF2, 0.19 eV (57%) in RPBE. An apparent activation energy of sticking is only a rough measure of the saddle's energy from the gas. RPBE has no dispersion term, so can put a state that dispersion binds, as it does a large adsorbed molecule, far too high. The methods' agreement is therefore also counted without it. A value “on a cluster” is a hybrid's on the slab, corrected to the named method on a cluster that is cut from it, and so isn't independent of that hybrid's."}, {"for": ["none"], "about": "Plane-wave PAW DFT on slabs in the DFT code, with no zero-point terms. A learned potential proposed the structures, r²SCAN+rVV10 converged them, and any other method is a single point on those. This sort of step missed our check against measurements. Against 3 measured activation energies of hydrides' and HCl's sticking on Si(001) and Ge(001), with zero-point terms added and the lowest of our mechanisms for each, r²SCAN+rVV10 was off by 0.33 eV on average (98% of their mean size), and too low in each. On the same structures the error was 0.26 eV (77%) in HSE06-D3(BJ), 0.21 eV (62%) in rev-vdW-DF2, 0.19 eV (57%) in RPBE. An apparent activation energy of sticking is only a rough measure of the saddle's energy from the gas. RPBE has no dispersion term, so can put a state that dispersion binds, as it does a large adsorbed molecule, far too high. The methods' agreement is therefore also counted without it."}], "members": [{"member": "H", "r²SCAN+rVV10": -2.56, "HSE06-D3(BJ)": -2.72, "rev-vdW-DF2": -2.39, "RPBE": -1.85, "ωB97M-V on a cluster": -2.74}, {"member": "none", "note": "Its own record lists a doubt.", "r²SCAN+rVV10": -2.44, "HSE06-D3(BJ)": -2.63, "rev-vdW-DF2": -2.24, "RPBE": -1.71}], "agreement": {"margin": 0.03, "all methods but RPBE and ωB97M-V on a cluster": {"on_each_member's_sign": {"agree": 2, "disagree": 0}, "on_each_pair's_order": {"agree": 1, "disagree": 0}}, "all methods": {"on_each_member's_sign": {"agree": 2, "disagree": 0}, "on_each_pair's_order": {"agree": 1, "disagree": 0}}, "HSE06-D3(BJ) against r²SCAN+rVV10": {"on_each_member's_sign": {"agree": 2, "disagree": 0}, "on_each_pair's_order": {"agree": 1, "disagree": 0}, "mean_difference": -0.175, "mean_absolute_difference_as_percent_of_the_mean_size": 7.0, "mean_absolute_difference_in_changes_between_members_as_percent_of_their_mean_size": 25.0}, "rev-vdW-DF2 against r²SCAN+rVV10": {"on_each_member's_sign": {"agree": 2, "disagree": 0}, "on_each_pair's_order": {"agree": 1, "disagree": 0}, "mean_difference": 0.185, "mean_absolute_difference_as_percent_of_the_mean_size": 7.4, "mean_absolute_difference_in_changes_between_members_as_percent_of_their_mean_size": 25.0}, "RPBE against r²SCAN+rVV10": {"on_each_member's_sign": {"agree": 2, "disagree": 0}, "on_each_pair's_order": {"agree": 1, "disagree": 0}, "mean_difference": 0.72, "mean_absolute_difference_as_percent_of_the_mean_size": 28.8, "mean_absolute_difference_in_changes_between_members_as_percent_of_their_mean_size": 16.7}}}]}